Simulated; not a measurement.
{"formula": "Ba2Pt6SiAs", "space_group": "R-3m", "property": "plasma frequency and Fermi velocity", "method": {"name": "r²SCAN", "program": "The DFT code and BoltzTraP2 26.3.1", "known_error": "In our tests on 28 metals, its plasma frequencies missed the measured ones by 13% in the median and were mostly too high, most of all in the magnets Fe and FeSn, at 1.7 and 2.6 times the measured."}, "notes": ["BoltzTraP2 interpolated the bands from 781 irreducible k-points. The sums over the Fermi surface are at 300 K, without spin–orbit coupling. The plasma frequency is Drude's, unscreened. All electrons are taken to have one mean free path λ, which isn't calculated. Correlations that make electrons heavier are left out."], "values": {"plasma_frequency_eV": 3.63, "rms_fermi_velocity_1e5_m_per_s": 5.48, "resistivity_times_mean_free_path_1e-16_ohm_m2": 21.8, "lowest_plasma_frequency_eV": 2.27, "highest_plasma_frequency_eV": 4.14, "resistivity_times_mean_free_path_along_best_axis_1e-16_ohm_m2": 16.9, "resistivity_times_mean_free_path_along_worst_axis_1e-16_ohm_m2": 51.3}, "structure": {"cell": {"a": 6.709, "c": 16.377}, "sites": [["Ba", "6c", 0, 0, 0.2888], ["Pt", "18h", 0.135, 0.865, 0.1137], ["Si", "3a", 0, 0, 0], ["As", "3b", 0, 0, 0.5]], "relaxed_in": "r²SCAN", "starting_structure": "a calculated one from the Alexandria database"}, "ground_state": {"method": "r²SCAN", "program": "dft", "energy_above_hull_meV_per_atom": 47, "magnetic_order": "none"}, "notes_on_the_results": {"notes": ["The plasma frequency is 4.14 eV in the ab plane and 2.27 along c, with a root mean square of 3.63. On their own k-mesh, these sums have 0.36 states per eV and atom at the Fermi level.", "The resistivity times λ is 16.9 × 10⁻¹⁶ Ω m² in the ab plane and 51.3 along c, with a harmonic mean of 21.8."]}, "run_times": {"this_property": ["r²SCAN single point with band energies (10 atoms, 6×6×6 k-mesh, bands at 44 k-points): 19 s on 4 vCPUs (AMD EPYC).", "r²SCAN single point with band energies, 6 runs (10 atoms, 6×6×6 k-mesh): from 12 s (bands at 111 k-points) to 23 s (bands at 320 k-points) on 16 vCPUs (AMD EPYC), summing to 2.0 min.", "BoltzTraP2, band interpolation and Boltzmann transport, 4 runs (10 atoms, 4 bands): from 4 s (44 irreducible k-points) to 7 s (781 irreducible k-points) on 4 vCPUs (AMD EPYC), summing to 20 s.", "Together these used 35 vCPU-minutes."]}}